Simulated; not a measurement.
{"formula": "Ru2MnSn", "space_group": "Fm-3m", "property": "magnetic moments under pressure", "method": {"name": "r²SCAN, from cells of slightly less and more volume with the shape and atoms relaxed, at 0 K", "program": "dft", "known_error": "In our tests of r²SCAN on three strongly magnetic metals, the net moment's fall with pressure was within 12% of the measured one in two of them, but three times too small in YFe₂, and in 29 crystals whose d ln m/d ln V was 1 or more, another meta-GGA found no magnetic order in half, and typically differed by a factor of two in the rest."}, "notes": ["The values leave out spin–orbit coupling.", "The remaining notes are on the crystal's structure and ground state.", "r²SCAN can give a metal moments that are too large, or that the real one lacks, and can choose the wrong order."], "values": {"log_moment_slope_with_log_volume": 0.72, "hydrostatic_bulk_modulus_GPa": 204}, "structure": {"cell": {"a": 6.206}, "sites": [["Ru", "8c", 0.25, 0.25, 0.25], ["Mn", "4a", 0, 0, 0], ["Sn", "4b", 0.5, 0.5, 0.5]], "relaxed_in": "r²SCAN", "starting_structure": "a calculated one from the Materials Cloud three-dimensional crystals database, as copied in the data set Massive Atomic Diversity"}, "ground_state": {"method": "r²SCAN", "program": "dft", "energy_above_hull_meV_per_atom": 0, "magnetic_order": "antiferromagnetic"}, "notes_on_the_results": {"notes": ["With 2% less and more volume (steps of 0.02 in ln V), and the shape and atoms relaxed, in the same magnetic order, the pressure changes by +4.27 and −3.87 GPa, which is a bulk modulus of 204 GPa.", "The integral of the spin density's size, which is 1.10 μB per atom, changes by −1.41% when squeezed and by +1.45% when stretched, so d ln m/d ln V is 0.72."]}, "run_times": {"this_property": ["r²SCAN relaxation in a fixed cell, 5 runs (8 atoms, 864 k-points, spin-polarised): from 26 s (1 step) to 54 s (3 steps) on 16 vCPUs, summing to 3.4 min."]}}